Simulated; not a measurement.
{"formula": "Hg2GeSe", "space_group": "Pmn2_1", "property": "band gap", "method": {"name": "HSE06, without phonons or spin–orbit coupling, but for the values that name the coupling", "program": "dft", "known_error": "In our tests HSE06 closed several narrow gaps, of up to 0.3 eV, and an optical one of 0.75 eV. A zero can also be false where the real crystal has a lower symmetry."}, "notes": ["The calculation keeps the crystal's symmetry, so it could miss a gap that needs orbitals or charges to order, or atoms to pair."], "caution": "The crystal's structure or ground state is in some doubt; see the notes after the results.", "values": {"band_gap_eV": 0.0, "band_gap_with_spin_orbit_eV": 0.0}, "structure": {"cell": {"a": 3.783, "b": 11.922, "c": 4.417}, "sites": [["Hg", "2a", 0, 0.108, -0.0014], ["Hg", "2a", 0, 0.8507, 0], ["Ge", "2a", 0, 0.6113, 0.9465], ["Se", "2a", 0, 0.3923, 1.0578]], "relaxed_in": "r²SCAN+rVV10", "starting_structure": "a calculated one from the Alexandria database"}, "ground_state": {"method": "r²SCAN+rVV10", "program": "dft", "energy_above_hull_meV_per_atom": 42, "band_gap_eV": 0.0, "band_gap_with_spin_orbit_eV": 0.0, "magnetic_order": "none"}, "notes_on_the_results": {"notes": ["When HSE06 is made self-consistent with spin–orbit coupling, there is still no gap.", "The remaining notes are on the crystal's structure and ground state.", "The crystal's relaxation moved far from the starting structure."]}, "run_times": {"this_property": ["HSE06 single point with band energies (8 atoms, 72 k-points, bands at 5 k-points): 53 s on 16 vCPUs (Intel Xeon).", "r²SCAN+SOC single point with band energies (8 atoms, 140 k-points, with a search for the band edges over many further k-points): 68 s on 16 vCPUs (Intel Xeon).", "HSE06+SOC single point with band energies (8 atoms, 72 k-points, bands at 3 k-points): 2.6 min on 32 vCPUs (AMD EPYC).", "r²SCAN single point, 2 runs (8 atoms): 9 s (50 k-points) and 25 s (432 k-points) on 4 vCPUs (AMD EPYC).", "r²SCAN single point with band energies (8 atoms, 224 k-points, bands at 214 k-points): 24 s on 16 vCPUs (Intel Xeon).", "Together these used 2.1 vCPU-hours."]}}